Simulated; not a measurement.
{"formula": "Sc4NiGa", "space_group": "P2_1/m", "property": "relaxed structure and formation energy", "method": {"name": "r²SCAN", "program": "dft", "known_error": "On alloys and other crystals with few anions or none in our tests, it missed measured formation enthalpies by 0.05 eV per atom and volumes by 1.5% on average. Its competing phases and elements may have used any of our builds. Put on one zero, their energies agreed within 0.13 meV per atom in nine of ten, but about one magnetic run in fifty ended in another state."}, "notes": ["A learned potential took the relaxation's first steps, and DFT finished it. No distortion of lower symmetry was looked for, except any that an order of spins or orbitals brings, so the crystal may be unstable against one.", "The hull is built from a list of measured and predicted phases of these elements, in the same method. Most of those were relaxed by a learned potential and then loosely by DFT, which in a few left the potential's cell as it was.", "In our tests the cohesive energies of 22 transition metals missed by 0.4 eV per atom on average, and a compound carries its elements' errors in proportion.", "The states at the Fermi level are averaged over about 0.1 eV.", "A label such as Sc1 counts that element's sites, in the structure's order.", "The formation energy is relative to hcp Sc (ferromagnetic in r²SCAN, unlike the real metal; the moments lower that metal by about 40 meV per Sc atom), ferromagnetic fcc Ni and α-Ga.", "Our list of phases has no other structure of this formula, so none was compared."], "values": {"formation_energy_eV_per_atom": -0.385, "energy_above_hull_meV_per_atom": 77, "cohesive_energy_eV_per_atom": 4.32, "band_gap_eV": 0.0, "states_at_fermi_level_per_eV_per_atom": 0.77, "unenhanced_sommerfeld_coefficient_mJ_per_K2_per_mol_of_atoms": 1.81, "density_g_per_cm3": 4.35, "volume_Å3_per_atom": 19.63, "magnetic_order": "none", "dimensions_of_bonding": 3, "is_polar": false, "nearest_neighbours_Å": {"Sc–Ni": 2.44, "Sc–Ga": 2.78}, "neighbours": {"Sc1": "2 Ni at 2.44 and 2.77 Å, 1 Ga at 2.78 Å and 8 Sc (6 at 3.05 to 3.21 and 2 at 3.65 Å) [2 more Ni at 3.24 Å]", "Sc2": "1 Ni at 2.64 Å, 4 Ga (1 at 2.79, 1 at 2.80 and 2 at 3.17 Å) and 6 Sc (2 at 3.10, 2 at 3.15 and 2 at 3.26 Å)", "Sc3": "2 Ni at 2.63 and 2.89 Å, 8 Sc at 3.05 to 3.26 Å and 3 Ga (2 at 3.13 and 1 at 3.19 Å)", "Ni": "7 Sc at 2.44 to 2.89 Å", "Ga": "11 Sc at 2.78 to 3.19 Å"}, "shortest_distances_of_other_pairs_Å": {"Ni–Ni": 3.83}, "lowest_mixture_of_other_formulas": [{"formula": "Sc8NiGa3", "space_group": "P6_3mc", "share_of_atoms": 0.667, "formation_energy_eV_per_atom": -0.524, "structure_is_by_analogy": true}, {"formula": "Sc2Ni", "space_group": "Pnma", "share_of_atoms": 0.333, "formation_energy_eV_per_atom": -0.337, "structure_is_by_analogy": true}], "energy_above_that_mixture_meV_per_atom": 77}, "structure": {"cell": {"a": 4.75, "b": 6.331, "c": 7.895, "beta": 97.13}, "sites": [["Sc", "2e", 0.1716, 0.25, 0.0652], ["Sc", "2e", 0.7739, 0.25, 0.6069], ["Sc", "4f", 0.3125, 0.5077, 0.76], ["Ni", "2e", 0.6813, 0.25, 0.9296], ["Ga", "2e", 0.2336, 0.25, 0.4195]], "relaxed_in": "r²SCAN", "before_relaxation": {"source": "a calculated one from the Alexandria database", "space_group": "P2_1/m", "cell": {"a": 4.839, "b": 6.315, "c": 7.909, "beta": 98.14}, "sites": [["Sc", "2e", 0.1669, 0.25, 0.0632], ["Sc", "2e", 0.7741, 0.25, 0.6126], ["Sc", "4f", 0.3115, 0.5092, 0.7531], ["Ni", "2e", 0.6658, 0.25, 0.9387], ["Ga", "2e", 0.2302, 0.25, 0.4217]]}}, "notes_on_the_results": {"notes": ["No lower state came from starting with parallel or opposed spins."]}, "run_times": {"relaxation_and_ground_state": ["The learned potential PET-OMat, first guess at the structure, which DFT may not use (12 atoms): 7 s on 4 vCPUs (AMD EPYC).", "r²SCAN single point, 2 runs (12 atoms): 14 s (200 k-points, light settings) and 21 s (40 k-points, spin-polarised) on 4 vCPUs (AMD EPYC).", "r²SCAN single point, 10 runs (12 atoms): from 11 s to 34 s (both of those: 200 k-points, spin-polarised, light settings) on 16 vCPUs, summing to 3.1 min.", "r²SCAN relaxation (12 atoms, 180 k-points, 8 steps): 31 s on 16 vCPUs (AMD EPYC).", "r²SCAN single point with band energies (12 atoms, 200 k-points, bands at 304 k-points): 20 s on 16 vCPUs (AMD EPYC).", "Together these used 66 vCPU-minutes."]}}